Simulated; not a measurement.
{"formula": "Sr2Cu2Al3", "space_group": "C2/m", "property": "Bader charges", "method": {"name": "r²SCAN, with Bader's analysis of the density", "program": "our DFT code", "known_error": "In our tests on over 100 crystals, our DFT code's and VASP's mean charges of an element differed by 0.01 e in the median, and by about 0.3 e at most, in perchlorates, where our DFT code's match a calculation with all the electrons."}, "notes": ["Sites are numbered by element in the order of the structure's list, and are given only where an element's atoms differ by 0.05 e or more.", "A Bader charge is not an oxidation state: in a salt it's usually smaller, and in an alloy it also counts how the atoms share the space.", "Our own script averages the atoms' charges, and gives any maximum of the density on a bond between two like atoms of a non-metal or metalloid to those atoms.", "Electrons between the atoms, as in an electride, count as an atom's unless the density has a maximum there."], "values": {"mean_charges_e": {"Sr": 1.24, "Cu": -1.71, "Al": 0.31}, "charges_of_unlike_sites_e": {"Al1": 0.52, "Al2": 0.21}, "mean_basin_volumes_Å3": {"Sr": 21.0, "Cu": 25.3, "Al": 19.8}}, "structure": {"cell": {"a": 11.487, "b": 4.192, "c": 7.596, "beta": 123.81}, "sites": [["Sr", "4i", 0.3674, 0, 0.2366], ["Cu", "4i", 0.3755, 0, 0.7989], ["Al", "2a", 0, 0, 0], ["Al", "4i", 0.1577, 0, 0.4301]], "relaxed_in": "r²SCAN", "starting_structure": "a calculated one from the Alexandria database"}, "ground_state": {"method": "r²SCAN", "program": "our DFT code", "energy_above_hull_meV_per_atom": 40, "magnetic_order": "none"}, "run_times": {"this_property": ["Our DFT code, r²SCAN single point with Bader charges (7 atoms, 672 k-points): 9 s on 16 vCPUs (AMD EPYC)."]}}